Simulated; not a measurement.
{"material": "amorphous Si₀.₅Y₀.₅O₁.₅N₀.₁₇ on 4H-SiC", "family": "amorphous insulators on GaN and silicon carbide", "design": {"channel": "4H-SiC", "host": "Si", "guest": "Y", "share": 0.5, "nitrogen": 0.1}, "what": "one periodic stack of amorphous Si₀.₅Y₀.₅O₁.₅N₀.₁₇ and 4H-SiC(0001), with two interfaces", "formula": "Y19C120H24N7O68Si139", "method": "Quenched from the melt with the learned potential PET-MAD, and partly relaxed in r²SCAN with the channel's inner planes held. The barriers use this stack's line-up, HSE06 edges for the channel, and dielectric-dependent PBE0 edges for the vibrating glass. The channel is two mirrored halves, whose backs are capped with hydrogen and face each other across a gap.", "check_against_measurements": {"summary": "Barriers for holes were compared with 18 photoemission values from three groups, mostly of simple oxides on GaN. A change of insulator within one group's values was 0.63 eV off, against 1.03 eV for predicting no change, but among the metal oxides alone it was hardly better than predicting no change. Barriers for electrons failed the same check (1.6 eV off, no better than no change), and oxynitrides, the interface's own dipole and the other properties are unchecked.", "properties": {"barrier for holes": {"bar": "missed, with an error in a change of 0.63 eV, where 0.5 was allowed and predicting no change gives 1.03", "least_change_taken_as_resolved": "0.65 eV"}}, "failed": {"barrier for electrons": "an error in a change of 1.63 eV, against a bar of 0.50 and 1.60 for predicting no change"}}, "known_limit": "Against 12 measured cases on GaN and SiC, ten of this method's conduction edges were within about 0.8 eV, as often high as low. MgO's was about 3 eV too low, and that of an oxide of Al and Ti 1.5 eV too high. So a change in the barrier for electrons between insulators was no better than predicting none.", "caveats": ["By our own rule, a cell is partly crystallised if its cations' strongest Bragg peak is over half a perfect crystal's. Glassy ones have 0.15 to 0.4 of it, and some lie between.", "The hybrid's gaps of these glasses can miss those of real films by about 2 eV either way. Silica's is 9.9 eV against a measured 8.9 (Afanas'ev and Stesmans, 2000), and MgO's barriers on GaN are 2.3 eV for holes and 0.1 for electrons, against a measured 1.2 and 2.8 (Supardan and colleagues, 2019)."], "against_photoemission": "This very pair wasn't compared. In the check's SiO₂ on 4H-SiC, the insulator's conduction edge over the channel's valence edge is 0.13 eV above one group's measured value, and the barrier for holes is 0.88 eV above one group's measured value. Nitrogen moves the valence edge, and this design may miss by another amount.", "quench_ps": 13.8, "partly_crystallised": false, "strongest_bragg_peak_of_the_cations": 0.232, "barriers_ev": {"electrons": 1.884, "holes": 1.481}, "r2scan_gap_at_one_k_point_ev": 2.412, "largest_force_left_ev_angstrom": 0.088, "structure_from_learned_potential": {"lattice_angstrom": [[9.228, 5.328, 0.0], [-9.228, 5.328, 0.0], [0.0, 0.0, 44.448]], "sites_fractional": [["Si", 0.9992, 0.5014, 0.6159], ["Si", 0.1659, 0.8403, 0.6167], ["Si", 0.9963, 0.0051, 0.6167], ["Si", 0.1664, 0.3349, 0.6172], ["Si", 0.3356, 0.6672, 0.617], ["Si", 0.3267, 0.1668, 0.6153], ["Si", 0.4991, 0.5005, 0.6187], ["Si", 0.6688, 0.8352, 0.6174], ["Si", 0.4945, 0.992, 0.6177], ["Si", 0.6678, 0.3377, 0.6169], ["Si", 0.8334, 0.6718, 0.6136], ["Si", 0.8306, 0.1682, 0.6179], ["C", 0.1669, 0.6703, 0.6041], ["C", 0.3336, 0.0018, 0.6027], ["C", 0.1642, 0.169, 0.6016], ["C", 0.3337, 0.5012, 0.6031], ["C", 0.4999, 0.8325, 0.6024], ["C", 0.4989, 0.3335, 0.6037], ["C", 0.664, 0.6665, 0.6025], ["C", 0.8308, 0.0035, 0.6021], ["C", 0.6612, 0.1656, 0.6047], ["C", 0.8332, 0.5014, 0.6015], ["C", 0.0006, 0.8385, 0.602], ["C", 0.9986, 0.3351, 0.6029], ["Si", 0.1667, 0.6673, 0.5603], ["Si", 0.3337, 0.0003, 0.5599], ["Si", 0.1659, 0.1672, 0.5597], ["Si", 0.3338, 0.5004, 0.5604], ["Si", 0.5003, 0.8332, 0.56], ["Si", 0.4999, 0.3335, 0.5603], ["Si", 0.6655, 0.6666, 0.56], ["Si", 0.8329, 0.0008, 0.5601], ["Si", 0.6653, 0.166, 0.5607], ["Si", 0.8331, 0.4997, 0.5593], ["Si", 0.0004, 0.8347, 0.5596], ["Si", 0.9997, 0.3333, 0.5602], ["C", 0.1667, 0.5, 0.5459], ["C", 0.3333, 0.8333, 0.5459], ["C", 0.1667, 1.0, 0.5459], ["C", 0.3333, 0.3333, 0.5459], ["C", 0.5, 0.6667, 0.5459], ["C", 0.5, 0.1667, 0.5459], ["C", 0.6667, 0.5, 0.5459], ["C", 0.8333, 0.8333, 0.5459], ["C", 0.6667, 1.0, 0.5459], ["C", 0.8333, 0.3333, 0.5459], ["C", 0.0, 0.6667, 0.5459], ["C", 0.0, 0.1667, 0.5459], ["Si", 0.1667, 0.5, 0.5033], ["Si", 0.3333, 0.8333, 0.5033], ["Si", 0.1667, 1.0, 0.5033], ["Si", 0.3333, 0.3333, 0.5033], ["Si", 0.5, 0.6667, 0.5033], ["Si", 0.5, 0.1667, 0.5033], ["Si", 0.6667, 0.5, 0.5033], ["Si", 0.8333, 0.8333, 0.5033], ["Si", 0.6667, 1.0, 0.5033], ["Si", 0.8333, 0.3333, 0.5033], ["Si", 0.0, 0.6667, 0.5033], ["Si", 0.0, 0.1667, 0.5033], ["C", 0.1667, 0.6667, 0.4891], ["C", 0.3333, 0.0, 0.4891], ["C", 0.1667, 0.1667, 0.4891], ["C", 0.3333, 0.5, 0.4891], ["C", 0.5, 0.8333, 0.4891], ["C", 0.5, 0.3333, 0.4891], ["C", 0.6667, 0.6667, 0.4891], ["C", 0.8333, 0.0, 0.4891], ["C", 0.6667, 0.1667, 0.4891], ["C", 0.8333, 0.5, 0.4891], ["C", 0.0, 0.8333, 0.4891], ["C", 0.0, 0.3333, 0.4891], ["Si", 0.1667, 0.6667, 0.4466], ["Si", 0.3333, 0.0, 0.4466], ["Si", 0.1667, 0.1667, 0.4466], ["Si", 0.3333, 0.5, 0.4466], ["Si", 0.5, 0.8333, 0.4466], ["Si", 0.5, 0.3333, 0.4466], ["Si", 0.6667, 0.6667, 0.4466], ["Si", 0.8333, 0.0, 0.4466], ["Si", 0.6667, 0.1667, 0.4466], ["Si", 0.8333, 0.5, 0.4466], ["Si", 0.0, 0.8333, 0.4466], ["Si", 0.0, 0.3333, 0.4466], ["C", 1.0, 0.5, 0.4326], ["C", 0.1667, 0.8333, 0.4326], ["C", 0.0, 0.0, 0.4326], ["C", 0.1667, 0.3333, 0.4326], ["C", 0.3333, 0.6667, 0.4326], ["C", 0.3333, 0.1667, 0.4326], ["C", 0.5, 0.5, 0.4326], ["C", 0.6667, 0.8333, 0.4326], ["C", 0.5, 1.0, 0.4326], ["C", 0.6667, 0.3333, 0.4326], ["C", 0.8333, 0.6667, 0.4326], ["C", 0.8333, 0.1667, 0.4326], ["Si", 1.0, 0.5, 0.39], ["Si", 0.1667, 0.8333, 0.39], ["Si", 0.0, 0.0, 0.39], ["Si", 0.1667, 0.3333, 0.39], ["Si", 0.3333, 0.6667, 0.39], ["Si", 0.3333, 0.1667, 0.39], ["Si", 0.5, 0.5, 0.39], ["Si", 0.6667, 0.8333, 0.39], ["Si", 0.5, 1.0, 0.39], ["Si", 0.6667, 0.3333, 0.39], ["Si", 0.8333, 0.6667, 0.39], ["Si", 0.8333, 0.1667, 0.39], ["C", 0.1667, 0.6667, 0.3758], ["C", 0.3333, 0.0, 0.3758], ["C", 0.1667, 0.1667, 0.3758], ["C", 0.3333, 0.5, 0.3758], ["C", 0.5, 0.8333, 0.3758], ["C", 0.5, 0.3333, 0.3758], ["C", 0.6667, 0.6667, 0.3758], ["C", 0.8333, 0.0, 0.3758], ["C", 0.6667, 0.1667, 0.3758], ["C", 0.8333, 0.5, 0.3758], ["C", 0.0, 0.8333, 0.3758], ["C", 0.0, 0.3333, 0.3758], ["H", 0.1667, 0.6667, 0.3517], ["H", 0.3333, 0.0, 0.3517], ["H", 0.1667, 0.1667, 0.3517], ["H", 0.3333, 0.5, 0.3517], ["H", 0.5, 0.8333, 0.3517], ["H", 0.5, 0.3333, 0.3517], ["H", 0.6667, 0.6667, 0.3517], ["H", 0.8333, 0.0, 0.3517], ["H", 0.6667, 0.1667, 0.3517], ["H", 0.8333, 0.5, 0.3517], ["H", 0.0, 0.8333, 0.3517], ["H", 0.0, 0.3333, 0.3517], ["Si", 0.9995, 0.5093, 0.9987], ["Si", 0.1711, 0.8377, 0.0024], ["Si", 0.0044, 0.0045, 0.001], ["Si", 0.1675, 0.3338, 0.9987], ["Si", 0.3309, 0.6649, 0.9986], ["Si", 0.3355, 0.1686, 0.0036], ["Si", 0.5006, 0.4958, 0.9969], ["Si", 0.6641, 0.8303, 1.0], ["Si", 0.5056, 0.002, 0.9995], ["Si", 0.6681, 0.3374, 0.0033], ["Si", 0.8333, 0.6709, 0.0018], ["Si", 0.8331, 0.172, 0.9991], ["C", 0.1667, 0.668, 0.0141], ["C", 0.3388, 0.0017, 0.0144], ["C", 0.1674, 0.1688, 0.0156], ["C", 0.3351, 0.5004, 0.0126], ["C", 0.4984, 0.833, 0.0135], ["C", 0.5013, 0.3346, 0.0154], ["C", 0.6643, 0.6647, 0.014], ["C", 0.8343, 0.003, 0.0127], ["C", 0.6675, 0.1686, 0.0145], ["C", 0.835, 0.504, 0.0153], ["C", 0.002, 0.8373, 0.0149], ["C", 0.0006, 0.3396, 0.012], ["Si", 0.1664, 0.6659, 0.0567], ["Si", 0.3347, 1.0, 0.0572], ["Si", 0.1664, 0.1674, 0.0574], ["Si", 0.3341, 0.5002, 0.0557], ["Si", 0.4993, 0.8329, 0.0563], ["Si", 0.5002, 0.3343, 0.0574], ["Si", 0.6654, 0.6657, 0.0565], ["Si", 0.8336, 0.0008, 0.0562], ["Si", 0.6667, 0.1665, 0.057], ["Si", 0.8342, 0.5008, 0.0574], ["Si", 0.0, 0.8341, 0.0573], ["Si", 0.0003, 0.335, 0.0558], ["C", 0.1667, 0.5, 0.0707], ["C", 0.3333, 0.8333, 0.0707], ["C", 0.1667, 1.0, 0.0707], ["C", 0.3333, 0.3333, 0.0707], ["C", 0.5, 0.6667, 0.0707], ["C", 0.5, 0.1667, 0.0707], ["C", 0.6667, 0.5, 0.0707], ["C", 0.8333, 0.8333, 0.0707], ["C", 0.6667, 1.0, 0.0707], ["C", 0.8333, 0.3333, 0.0707], ["C", 0.0, 0.6667, 0.0707], ["C", 0.0, 0.1667, 0.0707], ["Si", 0.1667, 0.5, 0.1133], ["Si", 0.3333, 0.8333, 0.1133], ["Si", 0.1667, 1.0, 0.1133], ["Si", 0.3333, 0.3333, 0.1133], ["Si", 0.5, 0.6667, 0.1133], ["Si", 0.5, 0.1667, 0.1133], ["Si", 0.6667, 0.5, 0.1133], ["Si", 0.8333, 0.8333, 0.1133], ["Si", 0.6667, 1.0, 0.1133], ["Si", 0.8333, 0.3333, 0.1133], ["Si", 0.0, 0.6667, 0.1133], ["Si", 0.0, 0.1667, 0.1133], ["C", 0.1667, 0.6667, 0.1275], ["C", 0.3333, 0.0, 0.1275], ["C", 0.1667, 0.1667, 0.1275], ["C", 0.3333, 0.5, 0.1275], ["C", 0.5, 0.8333, 0.1275], ["C", 0.5, 0.3333, 0.1275], ["C", 0.6667, 0.6667, 0.1275], ["C", 0.8333, 0.0, 0.1275], ["C", 0.6667, 0.1667, 0.1275], ["C", 0.8333, 0.5, 0.1275], ["C", 0.0, 0.8333, 0.1275], ["C", 0.0, 0.3333, 0.1275], ["Si", 0.1667, 0.6667, 0.17], ["Si", 0.3333, 0.0, 0.17], ["Si", 0.1667, 0.1667, 0.17], ["Si", 0.3333, 0.5, 0.17], ["Si", 0.5, 0.8333, 0.17], ["Si", 0.5, 0.3333, 0.17], ["Si", 0.6667, 0.6667, 0.17], ["Si", 0.8333, 0.0, 0.17], ["Si", 0.6667, 0.1667, 0.17], ["Si", 0.8333, 0.5, 0.17], ["Si", 0.0, 0.8333, 0.17], ["Si", 0.0, 0.3333, 0.17], ["C", 1.0, 0.5, 0.184], ["C", 0.1667, 0.8333, 0.184], ["C", 0.0, 0.0, 0.184], ["C", 0.1667, 0.3333, 0.184], ["C", 0.3333, 0.6667, 0.184], ["C", 0.3333, 0.1667, 0.184], ["C", 0.5, 0.5, 0.184], ["C", 0.6667, 0.8333, 0.184], ["C", 0.5, 1.0, 0.184], ["C", 0.6667, 0.3333, 0.184], ["C", 0.8333, 0.6667, 0.184], ["C", 0.8333, 0.1667, 0.184], ["Si", 1.0, 0.5, 0.2266], ["Si", 0.1667, 0.8333, 0.2266], ["Si", 0.0, 0.0, 0.2266], ["Si", 0.1667, 0.3333, 0.2266], ["Si", 0.3333, 0.6667, 0.2266], ["Si", 0.3333, 0.1667, 0.2266], ["Si", 0.5, 0.5, 0.2266], ["Si", 0.6667, 0.8333, 0.2266], ["Si", 0.5, 1.0, 0.2266], ["Si", 0.6667, 0.3333, 0.2266], ["Si", 0.8333, 0.6667, 0.2266], ["Si", 0.8333, 0.1667, 0.2266], ["C", 0.1667, 0.6667, 0.2408], ["C", 0.3333, 0.0, 0.2408], ["C", 0.1667, 0.1667, 0.2408], ["C", 0.3333, 0.5, 0.2408], ["C", 0.5, 0.8333, 0.2408], ["C", 0.5, 0.3333, 0.2408], ["C", 0.6667, 0.6667, 0.2408], ["C", 0.8333, 0.0, 0.2408], ["C", 0.6667, 0.1667, 0.2408], ["C", 0.8333, 0.5, 0.2408], ["C", 0.0, 0.8333, 0.2408], ["C", 0.0, 0.3333, 0.2408], ["H", 0.1667, 0.6667, 0.2649], ["H", 0.3333, 0.0, 0.2649], ["H", 0.1667, 0.1667, 0.2649], ["H", 0.3333, 0.5, 0.2649], ["H", 0.5, 0.8333, 0.2649], ["H", 0.5, 0.3333, 0.2649], ["H", 0.6667, 0.6667, 0.2649], ["H", 0.8333, 0.0, 0.2649], ["H", 0.6667, 0.1667, 0.2649], ["H", 0.8333, 0.5, 0.2649], ["H", 0.0, 0.8333, 0.2649], ["H", 0.0, 0.3333, 0.2649], ["O", 0.826, 0.179, 0.6543], ["N", 0.0254, 0.0551, 0.8394], ["O", 0.8336, 0.3468, 0.7194], ["O", 0.5292, 0.8543, 0.7006], ["O", 0.745, 0.9932, 0.8556], ["N", 0.1597, 0.3086, 0.9609], ["Y", 0.8338, 0.9289, 0.6881], ["Si", 0.8061, 0.4988, 0.948], ["O", 0.4271, 0.5875, 0.7256], ["Y", 0.628, 0.1396, 0.6988], ["O", 0.9784, 0.0182, 0.7447], ["N", 0.8477, 0.6714, 0.9629], ["Si", 0.0244, 0.7257, 0.9479], ["O", 0.8397, 0.1151, 0.7089], ["N", 0.9855, 0.538, 0.9574], ["N", 0.4276, 0.9795, 0.8022], ["O", 0.9091, 0.7238, 0.8104], ["Si", 0.6751, 0.1017, 0.939], ["O", 0.3929, 0.1641, 0.8454], ["Y", 0.4597, 0.3946, 0.8355], ["O", 0.8043, 0.5492, 0.7558], ["O", 0.2199, 0.1315, 0.7955], ["O", 0.4152, 0.8374, 0.8799], ["Si", 0.1805, 0.1684, 0.9509], ["Y", 0.1064, 0.4721, 0.807], ["Si", 0.2516, 0.7299, 0.8667], ["O", 0.3145, 0.6602, 0.9621], ["Y", 0.8539, 0.16, 0.7596], ["O", 0.6766, 0.8359, 0.6533], ["O", 0.0052, 0.2995, 0.8935], ["Si", 0.1166, 0.1803, 0.8139], ["O", 0.0287, 0.0149, 0.9629], ["O", 0.6799, 0.9902, 0.7908], ["O", 0.4599, 0.8079, 0.7586], ["O", 0.3963, 0.0841, 0.6942], ["O", 0.9212, 0.4444, 0.8452], ["N", 0.5077, 0.2842, 0.7928], ["O", 0.124, 0.6672, 0.7892], ["O", 0.3496, 0.3935, 0.7681], ["Y", 0.4752, 0.7847, 0.9262], ["Y", 0.4007, 0.331, 0.6901], ["Si", 0.2826, 0.4521, 0.7411], ["O", 0.2912, 0.1529, 0.7417], ["O", 0.6807, 0.3547, 0.9658], ["O", 0.9796, 0.5032, 0.6545], ["Y", 0.8474, 0.7842, 0.765], ["O", 0.8418, 0.6646, 0.6505], ["Si", 0.4841, 0.5698, 0.8883], ["O", 0.2828, 0.6562, 0.8377], ["O", 0.644, 0.1984, 0.9153], ["O", 0.5064, 0.4695, 0.9613], ["O", 0.4612, 0.4056, 0.8869], ["O", 0.9996, 0.7733, 0.9156], ["Si", 0.8431, 0.5272, 0.6652], ["Y", 0.9402, 0.6285, 0.8735], ["O", 0.1641, 0.336, 0.6534], ["Y", 0.7903, 0.2237, 0.8708], ["Si", 0.5367, 0.9746, 0.7739], ["O", 0.1768, 0.5015, 0.7549], ["Si", 0.2465, 0.0096, 0.6757], ["O", 0.4935, 0.4827, 0.6549], ["O", 0.6916, 0.9858, 0.9193], ["O", 0.2423, 0.1752, 0.9177], ["O", 0.1524, 0.7986, 0.8543], ["O", 0.6539, 0.2156, 0.8322], ["O", 0.4764, 0.9596, 0.6554], ["Si", 0.5287, 0.7609, 0.7304], ["O", 0.9452, 0.0105, 0.8948], ["Y", 0.1307, 0.4656, 0.927], ["O", 0.5268, 0.0119, 0.9618], ["Y", 0.5363, 0.8267, 0.8319], ["O", 0.8634, 0.5782, 0.7001], ["O", 0.7017, 0.5297, 0.8407], ["O", 0.2102, 0.3381, 0.7138], ["O", 0.6766, 0.7373, 0.8061], ["O", 0.1209, 0.9895, 0.6999], ["Si", 0.8802, 0.9646, 0.8609], ["O", 0.6021, 0.0919, 0.7469], ["O", 0.7631, 0.484, 0.9133], ["O", 0.2245, 0.331, 0.8337], ["O", 0.3237, 0.1658, 0.9668], ["O", 0.694, 0.7955, 0.7325], ["Y", 0.8194, 0.8481, 0.9287], ["O", 0.8141, 0.1803, 0.9623], ["Si", 0.3879, 0.8074, 0.6777], ["Y", 0.1435, 0.2153, 0.8793], ["O", 0.8972, 0.3582, 0.7815], ["O", 0.1392, 0.6274, 0.8937], ["O", 0.6578, 0.8221, 0.964], ["O", 0.6977, 0.3704, 0.655], ["O", 0.2583, 0.7641, 0.7013], ["Y", 0.774, 0.4254, 0.8032], ["O", 0.5958, 0.3614, 0.7155], ["O", 0.3414, 0.6755, 0.654], ["O", 0.038, 0.2333, 0.7915], ["O", 0.5055, 0.6188, 0.8535], ["N", 0.0906, 0.8593, 0.7562], ["Y", 0.4991, 0.308, 0.9268], ["O", 0.1797, 0.8674, 0.6537], ["O", 0.6142, 0.6933, 0.9083], ["O", 0.3, 0.1544, 0.6527], ["O", 0.3418, 0.5526, 0.9053], ["Si", 0.4891, 0.1477, 0.8188], ["Y", 0.1132, 0.673, 0.7413], ["Si", 0.1244, 0.008, 0.7372], ["O", 0.8239, 0.7878, 0.8605], ["Si", 0.7628, 0.4512, 0.7254], ["O", 0.1693, 0.8398, 0.9652], ["Y", 0.1674, 0.8695, 0.8064], ["Si", 0.7653, 0.6951, 0.829], ["O", 0.9907, 0.0073, 0.6526], ["Y", 0.0061, 0.3133, 0.6855], ["Si", 0.3567, 0.2435, 0.7727]]}, "structure_after_r2scan": {"lattice_angstrom": [[9.228, 5.328, 0.0], [-9.228, 5.328, 0.0], [0.0, 0.0, 44.448]], "sites_fractional": [["Si", 0.9992, 0.5003, 0.6156], ["Si", 0.1661, 0.8381, 0.6163], ["Si", 0.9971, 0.0044, 0.6166], ["Si", 0.1664, 0.334, 0.6168], ["Si", 0.3354, 0.6653, 0.6164], ["Si", 0.327, 0.1646, 0.6153], ["Si", 0.4986, 0.4986, 0.6184], ["Si", 0.6695, 0.8339, 0.6173], ["Si", 0.4948, 0.9896, 0.6176], ["Si", 0.6673, 0.3362, 0.6165], ["Si", 0.8334, 0.6705, 0.6136], ["Si", 0.8299, 0.1673, 0.6179], ["C", 0.1668, 0.6687, 0.6037], ["C", 0.3341, 0.0003, 0.6025], ["C", 0.1649, 0.1679, 0.6016], ["C", 0.3337, 0.4999, 0.6027], ["C", 0.5005, 0.831, 0.6022], ["C", 0.4984, 0.3316, 0.6034], ["C", 0.6644, 0.6651, 0.6024], ["C", 0.8313, 0.003, 0.6021], ["C", 0.6608, 0.1643, 0.6045], ["C", 0.8331, 0.5006, 0.6013], ["C", 0.0005, 0.8371, 0.602], ["C", 0.9982, 0.3339, 0.6028], ["Si", 0.1666, 0.6669, 0.5603], ["Si", 0.3339, 0.0001, 0.5599], ["Si", 0.166, 0.167, 0.5597], ["Si", 0.3338, 0.5001, 0.5603], ["Si", 0.5005, 0.833, 0.56], ["Si", 0.4997, 0.333, 0.5603], ["Si", 0.6654, 0.6662, 0.5601], ["Si", 0.833, 0.0008, 0.5602], ["Si", 0.6649, 0.1655, 0.5607], ["Si", 0.8331, 0.4996, 0.5593], ["Si", 0.0004, 0.8345, 0.5597], ["Si", 0.9996, 0.333, 0.5602], ["C", 0.1667, 0.5, 0.5459], ["C", 0.3333, 0.8333, 0.5459], ["C", 0.1667, 1.0, 0.5459], ["C", 0.3333, 0.3333, 0.5459], ["C", 0.5, 0.6667, 0.5459], ["C", 0.5, 0.1667, 0.5459], ["C", 0.6667, 0.5, 0.5459], ["C", 0.8333, 0.8333, 0.5459], ["C", 0.6667, 1.0, 0.5459], ["C", 0.8333, 0.3333, 0.5459], ["C", 0.0, 0.6667, 0.5459], ["C", 0.0, 0.1667, 0.5459], ["Si", 0.1667, 0.5, 0.5033], ["Si", 0.3333, 0.8333, 0.5033], ["Si", 0.1667, 1.0, 0.5033], ["Si", 0.3333, 0.3333, 0.5033], ["Si", 0.5, 0.6667, 0.5033], ["Si", 0.5, 0.1667, 0.5033], ["Si", 0.6667, 0.5, 0.5033], ["Si", 0.8333, 0.8333, 0.5033], ["Si", 0.6667, 1.0, 0.5033], ["Si", 0.8333, 0.3333, 0.5033], ["Si", 0.0, 0.6667, 0.5033], ["Si", 0.0, 0.1667, 0.5033], ["C", 0.1667, 0.6667, 0.4891], ["C", 0.3333, 0.0, 0.4891], ["C", 0.1667, 0.1667, 0.4891], ["C", 0.3333, 0.5, 0.4891], ["C", 0.5, 0.8333, 0.4891], ["C", 0.5, 0.3333, 0.4891], ["C", 0.6667, 0.6667, 0.4891], ["C", 0.8333, 0.0, 0.4891], ["C", 0.6667, 0.1667, 0.4891], ["C", 0.8333, 0.5, 0.4891], ["C", 0.0, 0.8333, 0.4891], ["C", 0.0, 0.3333, 0.4891], ["Si", 0.1667, 0.6667, 0.4466], ["Si", 0.3333, 0.0, 0.4466], ["Si", 0.1667, 0.1667, 0.4466], ["Si", 0.3333, 0.5, 0.4466], ["Si", 0.5, 0.8333, 0.4466], ["Si", 0.5, 0.3333, 0.4466], ["Si", 0.6667, 0.6667, 0.4466], ["Si", 0.8333, 0.0, 0.4466], ["Si", 0.6667, 0.1667, 0.4466], ["Si", 0.8333, 0.5, 0.4466], ["Si", 0.0, 0.8333, 0.4466], ["Si", 0.0, 0.3333, 0.4466], ["C", 1.0, 0.5, 0.4326], ["C", 0.1667, 0.8333, 0.4326], ["C", 0.0, 0.0, 0.4326], ["C", 0.1667, 0.3333, 0.4326], ["C", 0.3333, 0.6667, 0.4326], ["C", 0.3333, 0.1667, 0.4326], ["C", 0.5, 0.5, 0.4326], ["C", 0.6667, 0.8333, 0.4326], ["C", 0.5, 1.0, 0.4326], ["C", 0.6667, 0.3333, 0.4326], ["C", 0.8333, 0.6667, 0.4326], ["C", 0.8333, 0.1667, 0.4326], ["Si", 1.0, 0.5, 0.39], ["Si", 0.1667, 0.8333, 0.39], ["Si", 0.0, 0.0, 0.39], ["Si", 0.1667, 0.3333, 0.39], ["Si", 0.3333, 0.6667, 0.39], ["Si", 0.3333, 0.1667, 0.39], ["Si", 0.5, 0.5, 0.39], ["Si", 0.6667, 0.8333, 0.39], ["Si", 0.5, 1.0, 0.39], ["Si", 0.6667, 0.3333, 0.39], ["Si", 0.8333, 0.6667, 0.39], ["Si", 0.8333, 0.1667, 0.39], ["C", 0.1667, 0.6667, 0.3758], ["C", 0.3333, 0.0, 0.3758], ["C", 0.1667, 0.1667, 0.3758], ["C", 0.3333, 0.5, 0.3758], ["C", 0.5, 0.8333, 0.3758], ["C", 0.5, 0.3333, 0.3758], ["C", 0.6667, 0.6667, 0.3758], ["C", 0.8333, 0.0, 0.3758], ["C", 0.6667, 0.1667, 0.3758], ["C", 0.8333, 0.5, 0.3758], ["C", 0.0, 0.8333, 0.3758], ["C", 0.0, 0.3333, 0.3758], ["H", 0.1667, 0.6667, 0.3517], ["H", 0.3333, 0.0, 0.3517], ["H", 0.1667, 0.1667, 0.3517], ["H", 0.3333, 0.5, 0.3517], ["H", 0.5, 0.8333, 0.3517], ["H", 0.5, 0.3333, 0.3517], ["H", 0.6667, 0.6667, 0.3517], ["H", 0.8333, 0.0, 0.3517], ["H", 0.6667, 0.1667, 0.3517], ["H", 0.8333, 0.5, 0.3517], ["H", 0.0, 0.8333, 0.3517], ["H", 0.0, 0.3333, 0.3517], ["Si", 0.0003, 0.5068, 0.9986], ["Si", 0.1709, 0.8358, 0.0021], ["Si", 0.0038, 0.0017, 0.0009], ["Si", 0.1676, 0.3312, 0.9984], ["Si", 0.3311, 0.6632, 0.9981], ["Si", 0.3353, 0.1663, 0.0036], ["Si", 0.5008, 0.4939, 0.9967], ["Si", 0.6641, 0.8282, 0.9994], ["Si", 0.5053, 1.0, 0.9995], ["Si", 0.6681, 0.335, 0.0032], ["Si", 0.8335, 0.6683, 0.0014], ["Si", 0.8328, 0.1694, 0.9989], ["C", 0.1673, 0.6667, 0.014], ["C", 0.3386, 0.9999, 0.0143], ["C", 0.1673, 0.1664, 0.0156], ["C", 0.3351, 0.4987, 0.0124], ["C", 0.4987, 0.8313, 0.0133], ["C", 0.5012, 0.3325, 0.0152], ["C", 0.6651, 0.6633, 0.0138], ["C", 0.8341, 0.001, 0.0125], ["C", 0.6677, 0.1669, 0.0145], ["C", 0.8351, 0.5018, 0.0152], ["C", 0.0019, 0.8351, 0.0148], ["C", 0.0007, 0.337, 0.0118], ["Si", 0.1665, 0.6657, 0.0565], ["Si", 0.3348, 0.9995, 0.057], ["Si", 0.1664, 0.1669, 0.0573], ["Si", 0.3342, 0.4999, 0.0555], ["Si", 0.4993, 0.8324, 0.0561], ["Si", 0.5001, 0.3339, 0.0572], ["Si", 0.6654, 0.6653, 0.0562], ["Si", 0.8335, 0.0003, 0.056], ["Si", 0.6666, 0.1661, 0.0569], ["Si", 0.8341, 0.5004, 0.0572], ["Si", 0.9999, 0.8337, 0.0571], ["Si", 0.0002, 0.3346, 0.0557], ["C", 0.1667, 0.5, 0.0707], ["C", 0.3333, 0.8333, 0.0707], ["C", 0.1667, 1.0, 0.0707], ["C", 0.3333, 0.3333, 0.0707], ["C", 0.5, 0.6667, 0.0707], ["C", 0.5, 0.1667, 0.0707], ["C", 0.6667, 0.5, 0.0707], ["C", 0.8333, 0.8333, 0.0707], ["C", 0.6667, 1.0, 0.0707], ["C", 0.8333, 0.3333, 0.0707], ["C", 0.0, 0.6667, 0.0707], ["C", 0.0, 0.1667, 0.0707], ["Si", 0.1667, 0.5, 0.1133], ["Si", 0.3333, 0.8333, 0.1133], ["Si", 0.1667, 1.0, 0.1133], ["Si", 0.3333, 0.3333, 0.1133], ["Si", 0.5, 0.6667, 0.1133], ["Si", 0.5, 0.1667, 0.1133], ["Si", 0.6667, 0.5, 0.1133], ["Si", 0.8333, 0.8333, 0.1133], ["Si", 0.6667, 1.0, 0.1133], ["Si", 0.8333, 0.3333, 0.1133], ["Si", 0.0, 0.6667, 0.1133], ["Si", 0.0, 0.1667, 0.1133], ["C", 0.1667, 0.6667, 0.1275], ["C", 0.3333, 0.0, 0.1275], ["C", 0.1667, 0.1667, 0.1275], ["C", 0.3333, 0.5, 0.1275], ["C", 0.5, 0.8333, 0.1275], ["C", 0.5, 0.3333, 0.1275], ["C", 0.6667, 0.6667, 0.1275], ["C", 0.8333, 0.0, 0.1275], ["C", 0.6667, 0.1667, 0.1275], ["C", 0.8333, 0.5, 0.1275], ["C", 0.0, 0.8333, 0.1275], ["C", 0.0, 0.3333, 0.1275], ["Si", 0.1667, 0.6667, 0.17], ["Si", 0.3333, 0.0, 0.17], ["Si", 0.1667, 0.1667, 0.17], ["Si", 0.3333, 0.5, 0.17], ["Si", 0.5, 0.8333, 0.17], ["Si", 0.5, 0.3333, 0.17], ["Si", 0.6667, 0.6667, 0.17], ["Si", 0.8333, 0.0, 0.17], ["Si", 0.6667, 0.1667, 0.17], ["Si", 0.8333, 0.5, 0.17], ["Si", 0.0, 0.8333, 0.17], ["Si", 0.0, 0.3333, 0.17], ["C", 1.0, 0.5, 0.184], ["C", 0.1667, 0.8333, 0.184], ["C", 0.0, 0.0, 0.184], ["C", 0.1667, 0.3333, 0.184], ["C", 0.3333, 0.6667, 0.184], ["C", 0.3333, 0.1667, 0.184], ["C", 0.5, 0.5, 0.184], ["C", 0.6667, 0.8333, 0.184], ["C", 0.5, 1.0, 0.184], ["C", 0.6667, 0.3333, 0.184], ["C", 0.8333, 0.6667, 0.184], ["C", 0.8333, 0.1667, 0.184], ["Si", 1.0, 0.5, 0.2266], ["Si", 0.1667, 0.8333, 0.2266], ["Si", 0.0, 0.0, 0.2266], ["Si", 0.1667, 0.3333, 0.2266], ["Si", 0.3333, 0.6667, 0.2266], ["Si", 0.3333, 0.1667, 0.2266], ["Si", 0.5, 0.5, 0.2266], ["Si", 0.6667, 0.8333, 0.2266], ["Si", 0.5, 1.0, 0.2266], ["Si", 0.6667, 0.3333, 0.2266], ["Si", 0.8333, 0.6667, 0.2266], ["Si", 0.8333, 0.1667, 0.2266], ["C", 0.1667, 0.6667, 0.2408], ["C", 0.3333, 0.0, 0.2408], ["C", 0.1667, 0.1667, 0.2408], ["C", 0.3333, 0.5, 0.2408], ["C", 0.5, 0.8333, 0.2408], ["C", 0.5, 0.3333, 0.2408], ["C", 0.6667, 0.6667, 0.2408], ["C", 0.8333, 0.0, 0.2408], ["C", 0.6667, 0.1667, 0.2408], ["C", 0.8333, 0.5, 0.2408], ["C", 0.0, 0.8333, 0.2408], ["C", 0.0, 0.3333, 0.2408], ["H", 0.1667, 0.6667, 0.2649], ["H", 0.3333, 0.0, 0.2649], ["H", 0.1667, 0.1667, 0.2649], ["H", 0.3333, 0.5, 0.2649], ["H", 0.5, 0.8333, 0.2649], ["H", 0.5, 0.3333, 0.2649], ["H", 0.6667, 0.6667, 0.2649], ["H", 0.8333, 0.0, 0.2649], ["H", 0.6667, 0.1667, 0.2649], ["H", 0.8333, 0.5, 0.2649], ["H", 0.0, 0.8333, 0.2649], ["H", 0.0, 0.3333, 0.2649], ["O", 0.8229, 0.1795, 0.6543], ["N", 0.0242, 0.0439, 0.8389], ["O", 0.8424, 0.3399, 0.7172], ["O", 0.5268, 0.8386, 0.7001], ["O", 0.7438, 0.9766, 0.8549], ["N", 0.1599, 0.3037, 0.9607], ["Y", 0.8394, 0.9115, 0.6877], ["Si", 0.8085, 0.4942, 0.9478], ["O", 0.4307, 0.5693, 0.7241], ["Y", 0.6327, 0.1253, 0.6979], ["O", 0.9797, 0.9994, 0.7449], ["N", 0.85, 0.6677, 0.9623], ["Si", 0.0266, 0.7202, 0.9475], ["O", 0.8429, 0.0981, 0.7081], ["N", 0.9876, 0.534, 0.9574], ["N", 0.4327, 0.9621, 0.801], ["O", 0.9121, 0.7139, 0.8096], ["Si", 0.6734, 0.0955, 0.939], ["O", 0.4025, 0.1475, 0.8452], ["Y", 0.4647, 0.3757, 0.8358], ["O", 0.8087, 0.5318, 0.7555], ["O", 0.2269, 0.1164, 0.7961], ["O", 0.4161, 0.8224, 0.8791], ["Si", 0.1796, 0.1633, 0.9509], ["Y", 0.1104, 0.4555, 0.8063], ["Si", 0.253, 0.7156, 0.8658], ["O", 0.3151, 0.6567, 0.9616], ["Y", 0.8602, 0.1395, 0.7592], ["O", 0.6814, 0.8346, 0.6531], ["O", 0.0041, 0.2882, 0.8936], ["Si", 0.1224, 0.166, 0.8135], ["O", 0.0281, 0.0104, 0.9627], ["O", 0.6854, 0.9698, 0.7896], ["O", 0.4645, 0.7903, 0.7578], ["O", 0.3997, 0.074, 0.6938], ["O", 0.9231, 0.4278, 0.8447], ["N", 0.514, 0.2665, 0.7923], ["O", 0.1151, 0.6433, 0.7886], ["O", 0.3575, 0.3776, 0.7672], ["Y", 0.4758, 0.7756, 0.9256], ["Y", 0.4094, 0.3284, 0.6895], ["Si", 0.2872, 0.4354, 0.7409], ["O", 0.2927, 0.1338, 0.7421], ["O", 0.6814, 0.3519, 0.9656], ["O", 0.9791, 0.5015, 0.6539], ["Y", 0.8468, 0.7656, 0.7643], ["O", 0.8431, 0.6633, 0.6506], ["Si", 0.4862, 0.5579, 0.8881], ["O", 0.2851, 0.6432, 0.8365], ["O", 0.6429, 0.1924, 0.9153], ["O", 0.508, 0.4678, 0.9611], ["O", 0.4687, 0.3959, 0.8873], ["O", 0.0045, 0.7645, 0.9148], ["Si", 0.8427, 0.5236, 0.6648], ["Y", 0.9413, 0.6132, 0.8731], ["O", 0.1646, 0.3356, 0.6529], ["Y", 0.787, 0.2057, 0.8712], ["Si", 0.5427, 0.9573, 0.773], ["O", 0.1859, 0.4901, 0.7546], ["Si", 0.2499, 0.0034, 0.6756], ["O", 0.4951, 0.481, 0.6545], ["O", 0.6902, 0.9812, 0.9186], ["O", 0.2394, 0.1682, 0.9176], ["O", 0.1528, 0.7827, 0.8533], ["O", 0.6601, 0.1957, 0.831], ["O", 0.4777, 0.9529, 0.6553], ["Si", 0.5303, 0.7438, 0.7292], ["O", 0.9437, 0.9971, 0.8942], ["Y", 0.1313, 0.4565, 0.9268], ["O", 0.5261, 0.0087, 0.9617], ["Y", 0.5376, 0.8087, 0.831], ["O", 0.8595, 0.5696, 0.6999], ["O", 0.7073, 0.5144, 0.8399], ["O", 0.2125, 0.3207, 0.7137], ["O", 0.6734, 0.7144, 0.8051], ["O", 0.1219, 0.9784, 0.6995], ["Si", 0.8799, 0.9501, 0.8602], ["O", 0.6101, 0.0752, 0.746], ["O", 0.7681, 0.4784, 0.913], ["O", 0.2302, 0.3158, 0.8336], ["O", 0.3233, 0.1618, 0.9666], ["O", 0.696, 0.7783, 0.7309], ["Y", 0.8195, 0.8398, 0.9286], ["O", 0.8134, 0.1761, 0.962], ["Si", 0.387, 0.7988, 0.6775], ["Y", 0.1405, 0.2045, 0.879], ["O", 0.9007, 0.3386, 0.7801], ["O", 0.1407, 0.6132, 0.8927], ["O", 0.6582, 0.8181, 0.9634], ["O", 0.696, 0.3692, 0.6544], ["O", 0.2559, 0.7518, 0.7008], ["Y", 0.7803, 0.4074, 0.8027], ["O", 0.599, 0.3458, 0.7151], ["O", 0.3414, 0.6699, 0.6533], ["O", 0.0503, 0.2212, 0.7898], ["O", 0.5062, 0.6012, 0.853], ["N", 0.0921, 0.8398, 0.7549], ["Y", 0.4977, 0.299, 0.9277], ["O", 0.1814, 0.8629, 0.6533], ["O", 0.6159, 0.6864, 0.9074], ["O", 0.3036, 0.15, 0.6528], ["O", 0.343, 0.5388, 0.905], ["Si", 0.4948, 0.1294, 0.818], ["Y", 0.1073, 0.6491, 0.7404], ["Si", 0.1269, 0.9914, 0.737], ["O", 0.8241, 0.7738, 0.8594], ["Si", 0.7659, 0.4375, 0.7247], ["O", 0.1688, 0.837, 0.965], ["Y", 0.1697, 0.8488, 0.8051], ["Si", 0.7669, 0.6792, 0.8282], ["O", 0.9942, 0.0091, 0.6525], ["Y", 0.0062, 0.2985, 0.6856], ["Si", 0.3621, 0.2264, 0.7727]]}, "definitions": "The barrier for holes is the channel's valence edge less the insulator's, and that for electrons is the insulator's conduction edge less the channel's. By our own rule, the glass's valence edge passes over one filled level for every 20 anions, which in oxides usually puts it 0.2 to 0.7 eV under the highest, and with nitrogen can put it further. Its conduction edge passes over up to as many empty levels that are spread over fewer than ten atoms.", "run_times": ["r²SCAN and HSE06 on the channel's crystal (8 atoms): 8 s on 16 vCPUs (Intel Xeon).", "melt, quench and vibrations of the glass with PET-MAD, 6 runs (112 atoms): 2,660 to 3,033 s each on 4 vCPUs (AMD EPYC).", "r²SCAN relaxation of the glass in the DFT code, 6 runs (112 atoms): 192 to 630 s each on 16 vCPUs (AMD EPYC, Intel Xeon).", "levels of the glass in the DFT code, once with HSE06 and twice with dielectric-dependent PBE0, 6 runs (112 atoms): 183 to 418 s each on 16 vCPUs (AMD EPYC, Intel Xeon).", "melt and quench of the insulator on the channel with PET-MAD, 10 runs (281 atoms): 940 to 2,729 s each on 16 vCPUs (AMD EPYC, Intel Xeon).", "r²SCAN relaxation of the stack in the DFT code, 10 runs (377 atoms): 200 to 471 s each on 16 vCPUs (AMD EPYC, Intel Xeon)."]}